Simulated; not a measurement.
{"formula": "YCuGe", "space_group": "P6_3/mmc", "property": "orbital make-up of the electronic states", "method": {"name": "r²SCAN, with Löwdin's projections of the states", "program": "our DFT code", "known_error": "In our tests on 61 crystals, our DFT code and VASP agreed within 0.05 eV on a centre and 1 point on a share nine times in ten, but another choice of orbitals often changes a share by 10 to 60% of itself, and typically moves a centre by 0.1 eV, or by 0.3 for an early metal's d and 0.7 for a metal's p."}, "notes": ["Our DFT code projects the states on free atoms' orbitals, made orthogonal by Löwdin's method, and our own script averages over energy, so counts and shares are approximate.", "A shell's centre is the mean energy of the middle 80% of its filled states, over all its element's atoms, and its marks are the means around their 10% and 90% points. Its count includes its share of the bonds, so a formally empty shell has one too.", "Energies are from the Fermi level, and states are counted down to −12 eV, or −17 for Y 4d, Ge 4s and Ge 4p. A shell may have gaps between its marks, so its centre is a mean and needn't be a level. Weight in a distant band can pull a mark far out, and the centre too.", "Densities of states are of both spins, and are converged to about 5%, except beside narrow peaks and in dips. Those at the Fermi level are averaged over about 0.1 eV, so beside a steep edge they take in its tail.", "The rest of the states lies in shells that aren't named, such as most elements' outer s, or in no orbital, as between the atoms. Most metals' empty p shells aren't projected on, so their neighbours' counts and shares take in part of that weight.", "The d shell of Y is wide enough to take in part of the neighbours' states, so its weight in the filled states and at the Fermi level can be too high."], "caution": "The crystal's structure or ground state is in some doubt; see the notes after the results.", "structure": {"cell": {"a": 4.181, "c": 7.581}, "sites": [["Y", "2a", 0, 0, 0], ["Cu", "2c", "1/3", "2/3", 0.25], ["Ge", "2d", "1/3", "2/3", 0.75]], "relaxed_in": "r²SCAN", "starting_structure": "a calculated one from the Open Quantum Materials Database"}, "values": {"filled_shells": {"Y 4d": {"electrons_per_atom": 2.0, "centre_eV": -2.81, "lower_mark_eV": -7.6, "upper_mark_eV": -0.8}, "Cu 3d": {"electrons_per_atom": 9.7, "centre_eV": -3.57, "lower_mark_eV": -4.3, "upper_mark_eV": -2.6}, "Ge 4s": {"electrons_per_atom": 1.4, "centre_eV": -9.11, "lower_mark_eV": -9.9, "upper_mark_eV": -5.4}, "Ge 4p": {"electrons_per_atom": 3.5, "centre_eV": -2.78, "lower_mark_eV": -5.1, "upper_mark_eV": -0.9}}, "states_at_the_fermi_level_per_eV_per_atom": 0.31, "mean_states_per_eV_per_atom_in_ranges_from_the_fermi_level": {"−1.5 to 0 eV": 0.49, "−0.3 to 0 eV": 0.13, "0 to 0.3 eV": 0.59, "0 to 1.5 eV": 0.43}, "shares_at_the_fermi_level_percent": {"Y 4d": 66, "Ge 4p": 14, "Cu 3d": 7, "the rest": 12}, "states_at_the_fermi_level_per_eV_per_atom_of_its_element": {"Y 4d": 0.62, "Cu 3d": 0.066, "Ge 4s": 0.004, "Ge 4p": 0.13}}, "ground_state": {"method": "r²SCAN", "program": "our DFT code", "energy_above_hull_meV_per_atom": 0, "magnetic_order": "none"}, "notes_on_the_results": {"notes": ["Within 1.5 eV of the Fermi level the density of states, per eV and atom and averaged over about 0.1 eV, is highest (1.01) at −1.00 eV. It stays above half of that from −2.58 to −0.78 eV, which reaches beyond those 1.5 eV. Within 1.5 eV of the Fermi level it is lowest (0.098) at −0.20 eV.", "The remaining notes are on the crystal's structure and ground state.", "Learned potentials relaxed some other structures of this formula and put them higher, and DFT didn't calculate them, so one may still be lower."]}, "run_times": {"this_property": ["Our DFT code, r²SCAN single point with density of states (6 atoms, 500 k-points, 2,916-point k-mesh for the density of states): 28 s on 4 vCPUs (AMD EPYC)."]}}